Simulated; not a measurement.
{"formula": "HgInGaCl4", "space_group": "C2/m", "property": "Bader charges", "method": {"name": "r²SCAN+rVV10, with Bader's analysis of the density", "program": "our DFT code", "known_error": "In our tests on over 100 crystals, our DFT code's and VASP's mean charges of an element differed by 0.01 e in the median, and by about 0.3 e at most, in perchlorates, where our DFT code's match a calculation with all the electrons."}, "notes": ["A Bader charge is not an oxidation state: in a salt it's usually smaller, and in an alloy it also counts how the atoms share the space.", "Our own script averages the atoms' charges, and gives any maximum of the density on a bond between two like atoms of a non-metal or metalloid to those atoms.", "The values leave out spin–orbit coupling.", "The remaining notes are on the crystal's structure and ground state.", "The gap of a halide in r²SCAN+rVV10 is typically 25 to 35% too narrow, by our tests."], "values": {"mean_charges_e": {"Hg": 0.03, "In": 0.82, "Ga": 1.65, "Cl": -0.63}, "mean_basin_volumes_Å3": {"Hg": 42.3, "In": 27.8, "Ga": 10.9, "Cl": 33.6}}, "structure": {"cell": {"a": 12.113, "b": 9.535, "c": 8.651, "beta": 104.99}, "sites": [["Hg", "4i", 0.0314, 0, 0.3014], ["In", "4i", 0.2291, 0, 0.6303], ["Ga", "4i", 0.3553, 0, 0.2388], ["Cl", "4i", 0.2213, 0, 0.0167], ["Cl", "4i", 0.4748, 0, 0.7996], ["Cl", "8j", 0.1633, 0.3189, 0.6122]], "relaxed_in": "r²SCAN+rVV10", "starting_structure": "a calculated one from the Alexandria database"}, "ground_state": {"method": "r²SCAN+rVV10", "program": "our DFT code", "energy_above_hull_meV_per_atom": 94, "magnetic_order": "none"}, "notes_on_the_results": {"notes": ["The basins leave out 11% of the cell, where the density is under 0.001 electrons per bohr³."]}, "run_times": {"this_property": ["Our DFT code, r²SCAN+rVV10 single point with Bader charges (14 atoms, 84 k-points): 16 s on 16 vCPUs (Intel Xeon)."]}}